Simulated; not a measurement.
{"what": "One He atom of 25 eV hits bare W(100), along the normal, as an ion from a plasma would", "aimed_at": "point 32 of an evenly scattered sequence", "series": "Other records change one of the energy, the projectile, the angle, the aim and the surface.", "method": "Born–Oppenheimer dynamics on r²SCAN forces from plane-wave PAW DFT in VASP, at a cutoff of 400 eV, with the PAW files W_sv_GW and He_GW, one k-point off Γ, Gaussian smearing of 0.2 eV and no dipole correction. Our script moved the atoms by velocity Verlet, with a varying time step. The slab was relaxed in r²SCAN, to forces of 0.04 eV/Å, and starts at rest, with no thermal or zero-point motion. The He arrives as a neutral atom with 25 eV far from the surface, and stands for an ion that has been neutralised on its way in. The atoms at the slab's back are on weak springs, with friction and a mass of at least 16 daltons, so that they take up the shock as a deep solid would. Atoms over 3.6 Å to the side of the first contact have a weaker friction, which takes up what would have spread sideways, unless the projectile has touched them or they're off their sites. Spin-polarised states are tried as atoms come loose, but only for H and for those with two or more unpaired electrons when free, and not always for fast ones, which can be taken out from 1 Å beyond a bond's length. If a trial's state is lower, and the atom or group that gains the moment is loose, that gets the difference back as motion, having been pulled back by too high a state. Otherwise the difference is lost. Whatever comes clear of the slab is taken out of the cell, and its energy is corrected for the rest of its way by calculating it and the slab apart. The run ends 60 fs after the last atom had 1 eV or was on its way out, or at a limit of time or steps. It goes on for up to 510 fs after the hardest collision while a halogen, or a projectile heavier than He, is driven in and most of the energy is potential, since it may then rebound. If a bond has changed, an atom other than H is over 2 Å from its place, or the slab has gained or lost an atom, it's then relaxed with its back held, which is a sudden quench.", "surface": "The slab was cut from the bulk crystal, with 7 atomic layers. The lowest 2 are held at the bulk's places. The cell is narrower than the usual one, in which the electrons converged too slowly. That should matter little, since He of this energy hardly moves W. For this impact it was thickened by 1.6 Å of its crystal. The cell is W₆₄, over 80 Å², and 11.1 Å thick. Here only 8 atoms count as its back, and the rest are free. In r²SCAN its top layer relaxed into the c(2×2) zigzag, with its atoms 0.28 Å to either side of their ideal places.", "known_errors": "This is one trajectory, and no yield or mean. The first collision changes smoothly with the aim and the energy, but what leaves and what damage stays can change wholly with a shift of a few tenths of an Å, as a real surface's vibrations would bring. The surface is undamaged, where one under a plasma is soon disordered. The electrons stay in their ground state, so an ion's neutralisation energy and any heating of the electrons are left out. Along the part of its path that lies no more than 1 Å outside the slab, Lindhard and Scharff's formula puts the projectile's loss to them at 3.2 eV (13% of its energy), which is only a rough guide for so slow an atom. The usual cells' sizes and frictions were tested with the learned potential NEP89 and a ZBL repulsion, on 780 impacts of Ar at 25 to 75 eV on 13 surfaces, against cells of about 800 to 1,500 atoms, which for the amorphous ones were wider but no deeper. The projectile's fate was the same in 97%, and the energy that it kept differed by a mean 0.4% of the impact's. Where either cell lost an atom off its top, both lost as many in about 70%. The counts of broken bonds differed by 28% of their mean. In r²SCAN this method passed our check against measured scattering and trapping of noble gases on Pt and W, which doesn't test damage or sputtering. For Xe of 4 to 14 eV on Pt(111), the 89 of 96 trajectories that left at the measured angles lost a mean 47% of their energy, against 53% measured at 800 K (Rettner, Barker and Bethune, Phys. Rev. Lett. 67, 2183 (1991), read off a later replot). Their mean error was 11% of the loss, and 34% of its larger changes, of which 94% had the right sign. That met the mark that we had set beforehand. Of He atoms of 8, 15 and 25 eV on W(100), in a narrower cell of 64 atoms with the c(2×2) reconstruction, 0 of 32, 4 of 32, 9 of 32 weren't reflected, which a thin slab and a short run overstate, against 1%, 6%, 20% measured (van Gorkum and Kornelsen, Radiat. Eff. 52, 25 (1980)). That met the mark that we had set beforehand.", "depths": "Depths count down from the host's top, which is the highest atom of its own elements in the slab at rest, outside any loose molecule, and are negative above that. Bonds are judged by distance.", "first_atoms_near_the_line_of_flight_in_r²SCAN": [{"atom": "W", "depth_Å": 0.0, "off_the_line_by_Å": 1.29, "bonded_to": "9 W", "its_shortest_bond_Å": 2.49, "Bader_charge_e": -0.11}, {"atom": "W", "depth_Å": 0.0, "off_the_line_by_Å": 1.64, "bonded_to": "9 W", "its_shortest_bond_Å": 2.49, "Bader_charge_e": -0.11}, {"atom": "W", "depth_Å": 1.5, "off_the_line_by_Å": 1.13, "bonded_to": "13 W", "its_shortest_bond_Å": 2.49, "Bader_charge_e": 0.07}, {"atom": "W", "depth_Å": 3.1, "off_the_line_by_Å": 1.52, "bonded_to": "14 W", "its_shortest_bond_Å": 2.72, "Bader_charge_e": 0.02}], "outcome_in_r²SCAN": "The He is reflected, and keeps 19.85 eV (79.4% of its energy). Nothing else leaves within 128 fs. No bond is left broken or new.", "the_trajectory_in_r²SCAN": {"fs": 128, "steps": 149, "the_projectile's_greatest_depth_Å": 2.57, "its_closest_approaches_Å": {"W": 1.1}, "what_came_clear": [{"what": "He", "through": "the top", "clear_after_fs": 63, "kinetic_energy_far_away_eV": 19.85, "degrees_from_the_normal": 26, "turned_by_degrees": 154, "cost_of_the_rest_of_its_way_when_taken_out_eV": -0.02}], "greatest_kinetic_energy_of_one_of_the_slab's_atoms_eV": {"W": {"in_the_trajectory": 1.08, "from_a_head-on_collision_of_two_free_atoms": 2.09}}, "where_the_energy_is_at_the_end_eV": {"the_motion_of_all_that_left": 19.85, "the_motion_of_all_that_stayed": 3.14, "potential_energy": 1.81, "taken_up_by_friction": 0.17, "lost_by_the_total's_error": 0.03}, "some_steps": {"columns": ["fs", "the projectile's depth, Å", "its kinetic energy, eV", "its nearest atom, Å", "the slab's kinetic energy, eV", "the potential energy, eV"], "rows": [[0.4, -3.27, 24.95, "W 3.52", 0.0, 0.05], [2.3, -2.62, 24.81, "W 2.92", 0.0, 0.19], [4.1, -1.97, 24.45, "W 2.36", 0.0, 0.55], [6.0, -1.32, 23.5, "W 1.85", 0.0, 1.5], [8.0, -0.68, 20.13, "W 1.46", 0.01, 4.87], [10.2, -0.04, 16.61, "W 1.39", 0.07, 8.34], [12.5, 0.57, 14.27, "W 1.35", 0.19, 10.51], [15.2, 1.08, 11.2, "W 1.22", 0.71, 13.1], [27.4, 2.31, 13.96, "W 1.40", 1.32, 9.73], [37.4, 2.43, 4.7, "W 1.10", 2.25, 18.21], [38.9, 2.14, 11.46, "W 1.32", 2.7, 10.81], [50.0, -0.19, 8.89, "W 1.21", 2.89, 13.37], [61.2, -3.14, 19.81, "W 3.55", 2.25, 2.94], [104.2, null, null, null, 2.17, 2.83]]}}, "the_hardest_collision": {"about": "The step with the greatest force on the projectile, before anything had left. Its potential energy counts from the slab at rest and the projectile far away, and is a single point in each method on r²SCAN's structures. ", "fs": 37.4, "depth_Å": 2.43, "nearest_atom": "W", "distance_Å": 1.1, "r²SCAN_force_eV_per_Å": 59.3, "the_projectile's_kinetic_energy_eV": 4.7, "potential_energy_eV": {"r²SCAN": 18.21, "r²SCAN+rVV10": 18.15, "PBEsol": 17.58, "RPBE": 18.58}, "the_methods'_spread": "1.00 eV, which is 4% of the impact's energy"}, "starting_structure": {"about": "36 atoms at and beneath the first contact, relaxed in r²SCAN. All places are in Cartesian Å, with x and y from the aim, and z from the host's top. The line of flight crosses x = y = 0 at z = 2.00.", "cell": [[0.0, 8.942, 0.0], [-8.942, -4.471, 0.0], [0.0, 0.0, 25.1]], "atoms": ["W 0.67 -1.10 0.00", "W -1.54 0.58 0.00", "W 2.93 0.58 0.00", "W 0.68 3.37 0.00", "W -3.80 -1.09 0.00", "W -1.54 -3.89 0.00", "W 2.94 -3.89 0.00", "W -3.80 3.38 0.00", "W 0.69 0.90 -1.50", "W -1.55 -1.41 -1.50", "W 2.93 -1.41 -1.50", "W -1.55 3.06 -1.50", "W 0.69 -3.57 -1.50", "W -3.78 0.90 -1.50", "W 2.93 3.06 -1.50", "W -3.78 -3.57 -1.50", "W 0.69 -1.36 -3.10", "W -1.54 0.85 -3.10", "W 2.93 0.85 -3.10", "W 0.69 3.11 -3.10", "W -1.54 -3.62 -3.10", "W -3.78 -1.36 -3.10", "W 2.93 -3.62 -3.10", "W -3.78 3.11 -3.10", "W 0.69 0.87 -4.66", "W -1.54 -1.37 -4.66", "W 2.93 -1.37 -4.66", "W -1.54 3.10 -4.66", "W 0.69 -3.60 -4.66", "W -3.78 0.87 -4.66", "W 2.93 3.10 -4.66", "W -3.78 -3.60 -4.66", "W 0.70 -1.37 -6.27", "W -1.54 0.87 -6.27", "W 2.93 0.87 -6.27", "W 0.70 3.10 -6.27"]}, "run_times": ["r²SCAN relaxation in VASP, 3 runs (64 atoms): 2,251 to 3,655 s each on 32 vCPUs (AMD EPYC).", "single points of a free atom or molecule in VASP, in several spin states (r²SCAN) (1 atoms): 33 s on 16 vCPUs (AMD EPYC).", "a leg of a r²SCAN trajectory in VASP, 2 runs (65 atoms): 1,803 to 13,194 s each on 32 vCPUs (AMD EPYC, Intel Xeon).", "single points in VASP (r²SCAN, r²SCAN+rVV10, PBEsol, RPBE), 2 runs (64 to 65 atoms): 1,292 to 1,390 s each on 32 vCPUs (AMD EPYC, Intel Xeon).", "single points of a free atom or molecule in VASP, in several spin states (r²SCAN, r²SCAN+rVV10, PBEsol, RPBE) (1 atoms): 79 s on 16 vCPUs (AMD EPYC).", "r²SCAN single point in VASP, with Bader's charges by critic2 (64 atoms): 726 s on 32 vCPUs (Intel Xeon)."]}